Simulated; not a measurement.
{"formula": "Li2Ba2USe5", "space_group": "C2/m", "property": "band gap", "method": {"name": "HSE06, without phonons or spin–orbit coupling", "program": "dft", "known_error": "We have no test on such magnets, and in our tests on four magnetic dioxides of actinides HSE06 missed the measured gap by 0.3 eV on average."}, "notes": ["Whether the gap is direct is judged in the zone of the magnetic cell, which is twice as large as the crystal's primitive cell and folds its bands.", "HSE06 with spin–orbit coupling isn't set up here for magnets.", "Spin–orbit coupling, which is left out, splits a partly filled f shell, and may change this gap markedly.", "The remaining notes are on the crystal's structure and ground state.", "A partly filled 5f shell has several states in r²SCAN, and a calculation can end in one that is up to 0.1 eV per atom above the lowest, with another gap and another ranking of the magnetic orders.", "The ground state's moments on uranium are the spins alone, without the orbital moments that spin–orbit coupling brings. The real moments on uranium, and their order, may be quite different, or they may vanish.", "r²SCAN puts the filled 5f levels of uranium too high and the empty ones too low, so the real gap may be much wider than r²SCAN's.", "r²SCAN+rVV10 can choose the wrong magnetic order, or give one to a crystal that really has none."], "structure": {"cell": {"a": 14.147, "b": 4.334, "c": 10.089, "beta": 118.52}, "sites": [["Li", "4i", 0.4269, 0, 0.6757], ["Ba", "4i", 0.1703, 0, 0.7186], ["U", "2a", 0, 0, 0], ["Se", "2d", 0, 0.5, 0.5], ["Se", "4i", 0.1585, 0, 0.3006], ["Se", "4i", 0.3917, 0, 0.0645]], "relaxed_in": "r²SCAN+rVV10", "starting_structure": "a guess, made by putting other elements into another crystal's structure, and relaxing or resizing it with learned potentials"}, "values": {"band_gap_eV": 2.19, "gap_type": "indirect", "least_direct_gap_eV": 2.37, "band_gap_with_spin_orbit_eV": null}, "ground_state": {"method": "r²SCAN+rVV10", "program": "dft", "energy_above_hull_meV_per_atom": 0, "band_gap_eV": 0.6, "band_gap_with_spin_orbit_eV": 0.49, "magnetic_order": "antiferromagnetic"}, "run_times": {"this_property": ["HSE06 single point with band energies, 2 runs (20 atoms, 15 k-points, bands at 8 k-points, spin-polarised): 16 to 21 min each on 16 vCPUs (Intel Xeon).", "PBEsol+U single point, 2 runs (20 atoms, 12 k-points, spin-polarised): 59 s to 2.1 min each on 4 vCPUs (Intel Xeon).", "PBEsol+U single point (20 atoms, 12 k-points, spin-polarised): 2.5 min on 16 vCPUs (Intel Xeon).", "PBEsol+U search for the lowest filling of the orbitals (20 atoms, 12 k-points, spin-polarised, light settings): 13 min on 4 vCPUs (Intel Xeon).", "Together these used 11 vCPU-hours."]}}